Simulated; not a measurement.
{"formula": "ScMgSb", "space_group": "P4/nmm", "property": "optical response and colour of a metal", "method": {"name": "r²SCAN", "program": "dft", "known_error": "In our tests on 21 metals, its reflectance near 633 nm missed the measured one by 4 percentage points in the median, but by 19 to 28 in copper, TiN and AuAl₂, and in an earlier test by 38 in VN."}, "notes": ["The spectrum is that of independent particles, without local fields or spin–orbit coupling. The free electrons' damping isn't calculated, but taken as 0.1 eV. The transitions between bands are smeared by 0.1 eV, and their lifetimes, which would smooth peaks and dips, are left out.", "A reflectance is a flat surface's at normal incidence, and the colour is that of its mirror reflection in daylight. They and ε are means over polarisations. The film is free-standing and has that mean ε, and the sunlight is AM1.5G. The sphere is far smaller than the wavelength, and a value for a range is a mean over photon energy. The dip is the lowest clear local minimum from 390 to 750 nm, and its place is only rough.", "These are the figures of the magnetic order that is given, and can change much with that order. The plasma energy and colour can be far off if the moments are false.", "The lowest plasmon is taken as the first energy at which ε₁ rises through zero with an ε₂ under 2, or under 5 if that zero is sharp. The strongest peak of energy loss can lie far higher. Over 8 eV ε₁ often grazes zero, so the plasmon can be many eV wide, and another zero could have counted. Its energy hasn't been tested against measurement.", "The remaining notes are on the crystal's structure and ground state.", "r²SCAN can give a metal moments that are too large, or that the real one lacks, and can choose the wrong order."], "caution": "The crystal's structure or ground state is in some doubt; see the notes after the results.", "values": {"unscreened_plasma_energy_of_free_electrons_eV": 2.8, "least_unscreened_plasma_energy_over_polarisations_eV": 1.81, "polarisation_of_plasmon_and_onset": "across c", "lowest_plasmon_eV": 14.31, "interband_onset_eV": null, "reflectance_percent": {"450 nm": 41, "550 nm": 47, "633 nm": 42, "650 nm": 41}, "permittivity_at_633_nm": {"ε1": 15, "ε2": 12}, "dip_in_reflectance": {"wavelength_nm": 390, "reflectance_percent": 38}, "interband_ε2": {"0.5 eV": 8.9, "0.75 eV": 8.5, "1 eV": 5.5, "1.25 eV": 6.8, "1.5 eV": 7.1, "2 eV": 12, "3 eV": 12, "5 eV": 10}, "colour_CIELAB": {"L*": 73, "a*": -5, "b*": 4, "C*": 7}, "sunlight_absorbed_by_an_opaque_piece_percent": 60, "daylight_through_a_10_nm_film_percent": 26, "width_of_hyperbolic_range_eV": 0.0, "absorption_of_a_small_sphere_in_water_um2_per_um3": {"400 to 700 nm": 11, "700 to 1350 nm": 4.3}, "mean_interband_ε2_from_800_to_2500_nm": 7.2}, "structure": {"origin_choice": 2, "cell": {"a": 4.463, "c": 7.215}, "sites": [["Sc", "2a", 0.75, 0.25, 0], ["Mg", "2c", 0.25, 0.25, 0.3257], ["Sb", "2c", 0.25, 0.25, 0.724]], "relaxed_in": "r²SCAN", "starting_structure": "a calculated one from the Alexandria database"}, "ground_state": {"method": "r²SCAN", "program": "dft", "energy_above_hull_meV_per_atom": 92, "magnetic_order": "ferromagnetic", "kind_of_order_is_decided_in_this_method": false}, "notes_on_the_results": {"notes": ["The free electrons' plasma energy is 2.80 eV (3.2 across c and 1.8 along c). The plasmon is given for light polarised across c, where the crystal conducts best. That polarisation's ε₁ first rises through zero at 0.89 eV, but with an ε₂ of 8.7 that is too damped to count as a plasmon. The lowest zero that is sharp, or has little loss, is the plasmon at 14.31 eV.", "Up to 8 eV, the mean ε₂ of the transitions between bands has local peaks of 9.5 at 0.6 eV, 18 at 2.3 eV and 16 at 3.5 eV. For light polarised across c, the ε₂ of the transitions between bands is already over 1 at 0.3 eV, the lowest energy that is looked at, so no onset is given. A clear window, in which it stays under 1 just above the plasmon, is looked for only where the plasmon lies under 5 eV.", "At 633 nm, depending on the polarisation, it reflects 43% across c and 39% along c, a contrast of 4 points.", "Between 0.5 and 5 eV, a small sphere of it in water absorbs with its most prominent peak at 0.89 eV, where its cross-section for each volume is 6.8 μm² per μm³ and ε is 0.08 + 8.6i for the polarisation that absorbs most. By 5 eV that cross-section has risen further, to 55. The sphere's plasmon needs ε₁ near −3.5 and a small ε₂.", "From 3.62 eV to 4.77 eV, ε₁ is negative for one polarisation and positive for another, and that is the widest of several such stretches. But to count as hyperbolic it has to be larger in size than ε₂ in both, and no such range is 0.05 eV wide. Within that stretch it comes nearest at 4.48 eV, where ε is −2.8 + 11i across c and 4.2 + 17i along c.", "The remaining notes are on the crystal's structure and ground state.", "The magnetic order is undecided, since the lowest states are too close to rank with confidence."]}, "run_times": {"this_property": ["r²SCAN single point with independent-particle optics (6 atoms, 800 k-points, 400-point k-mesh for the optics, 89 bands, k·p interpolation between the k-points, spin-polarised): 1.8 min on 4 vCPUs (AMD EPYC)."]}}